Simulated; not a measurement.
{"formula": "MgAgAu4", "space_group": "C2/m", "property": "surface energy and work function", "of": {"face": "(1 1 0)", "termination": "half a plane of Ag, with Au at 0.69 Å beneath it as cut"}, "method": {"name": "r²SCAN on a slab", "program": "dft", "known_error": "In our r²SCAN tests, work functions were 0.2 eV too low on average and up to 0.7 (37 faces of 16 crystals), and five elements' mean surface energies within 21% of measurement; compounds' are untested."}, "notes": ["The surface stress is rough: in our test on one face of a metal, it went from 0.8 to 1.9 N/m with the mesh and the thickness.", "The cut leaves half of one plane on each side, and a face that ends in a whole plane can have very different values.", "The cut breaks 20.0 Ag–Au (2.89 to 2.96 Å), 20.0 Au–Au (2.91 to 2.93 Å), 8.0 Mg–Au (2.90 Å) and 4.0 Mg–Ag (2.91 Å) bonds per nm², for the two new faces together.", "The slab is bare and stoichiometric. A learned potential (PET-OMat) chose its cut and starting positions, from which r²SCAN relaxed it. A reconstruction may have been missed, and no other thickness was tried.", "The values leave out spin–orbit coupling."], "values": {"surface_energy_J_per_m2": 1.07, "work_function_eV": 4.53, "tensile_surface_stress_averaged_over_directions_N_per_m": 1.1, "outer_atoms_move_out_from_slab_middle_A": {"Ag": -0.18}}, "structure": {"cell": {"a": 5.008, "b": 8.787, "c": 5.016, "beta": 108.99}, "sites": [["Mg", "2a", 0, 0, 0], ["Ag", "2d", 0, 0.5, 0.5], ["Au", "4g", 0, 0.3342, 0], ["Au", "4h", 0, 0.1631, 0.5]], "relaxed_in": "r²SCAN", "starting_structure": "a calculated one from the Alexandria database", "slab": {"atoms": 48, "thickness_A": 16.7, "surface_cell": {"a": 5.02, "b": 10.11, "gamma": 80.7}}}, "ground_state": {"method": "r²SCAN", "program": "dft", "energy_above_hull_meV_per_atom": 35, "magnetic_order": "none"}, "notes_on_the_results": {"notes": ["Another cut of this face gives 1.04 J/m², as the mean of its two sides.", "Another cut of this face gives 1.05 J/m², as the mean of its two sides."]}, "run_times": {"this_property": ["The learned potential PET-OMat, first guess at the structure, which DFT may not use (6 atoms): 12 s on 4 vCPUs (AMD EPYC).", "The learned potential PET-OMat, screening and relaxations of candidate slabs, 4 runs (at most 112 atoms): from 35 s (1 face) to 2.5 min (14 faces) on 16 vCPUs (AMD EPYC), summing to 4.5 min.", "r²SCAN relaxation in a fixed cell, 5 runs (cell with vacuum): from 21 s (18 atoms, 64 k-points, 3 steps) to 4.7 min (48 atoms, 30 k-points, 4 steps) on 16 vCPUs, summing to 8.1 min.", "r²SCAN single point, 10 runs: from 9 s (6 atoms, 1,694 k-points) to 3.1 min (48 atoms, 72 k-points, cell with vacuum) on 16 vCPUs, summing to 10 min.", "Together these used 6.1 vCPU-hours.", "These runs were for 5 cuts of its faces together."]}}